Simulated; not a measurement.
{"series": "recombinative desorption, as the cover of the other sites changes (reaction: Cl* + H* → HCl(g); crystal: Si; face: (001)-2×1; strain: strained by −1.5% in its plane; at the two atoms of one dimer (Si–Cl and Si–H))", "what_changes": "the cover of the other sites", "about": "These values are gathered from the members' own records, and the series may have further members that aren't given here. A pair of members is compared in the methods that have both. The methods disagree on it if two put it in opposite orders, each by more than any stated margin, and it's otherwise too close to tell if one is within that margin. Signs are counted likewise. A percentage is null where the mean size is within the margin. Agreement between methods doesn't show that they're right.", "quantities": [{"quantity": "the largest rise on the whole way from the reactants to the products, any desorption included, in eV", "methods_and_checks": [{"for": ["H"], "about": "Plane-wave PAW DFT on slabs in the DFT code, with no zero-point terms. A learned potential proposed the structures, r²SCAN+rVV10 converged them, and any other method is a single point on those. This sort of step missed our check against measurements. Against 6 measured barriers to the desorption of H₂ from Si, Ge and diamond, and of HCl and HBr from Ge, with zero-point terms added and the lowest of our mechanisms for each, r²SCAN+rVV10 was off by 0.33 eV on average (15% of their mean size), and too high in 4. On the same structures the error was 0.34 eV (15%) in HSE06-D3(BJ), 0.43 eV (19%) in rev-vdW-DF2, 0.49 eV (21%) in RPBE. Of 8 differences over 0.3 eV between those cases, r²SCAN+rVV10 had the right sign in 8, and was off by 0.63 eV (39%) on average. Most of the references rest on desorption peaks with an assumed prefactor, and are uncertain by about 15%. The largest misses, on diamond, are each for one mechanism. RPBE has no dispersion term, so can put a state that dispersion binds, as it does a large adsorbed molecule, far too high. The methods' agreement is therefore also counted without it. A value “on a cluster” is a hybrid's on the slab, corrected to the named method on a cluster that is cut from it, and so isn't independent of that hybrid's."}, {"for": ["none"], "about": "Plane-wave PAW DFT on slabs in the DFT code, with no zero-point terms. A learned potential proposed the structures, r²SCAN+rVV10 converged them, and any other method is a single point on those. This sort of step missed our check against measurements. Against 6 measured barriers to the desorption of H₂ from Si, Ge and diamond, and of HCl and HBr from Ge, with zero-point terms added and the lowest of our mechanisms for each, r²SCAN+rVV10 was off by 0.33 eV on average (15% of their mean size), and too high in 4. On the same structures the error was 0.34 eV (15%) in HSE06-D3(BJ), 0.43 eV (19%) in rev-vdW-DF2, 0.49 eV (21%) in RPBE. Of 8 differences over 0.3 eV between those cases, r²SCAN+rVV10 had the right sign in 8, and was off by 0.63 eV (39%) on average. Most of the references rest on desorption peaks with an assumed prefactor, and are uncertain by about 15%. The largest misses, on diamond, are each for one mechanism. RPBE has no dispersion term, so can put a state that dispersion binds, as it does a large adsorbed molecule, far too high. The methods' agreement is therefore also counted without it."}], "members": [{"member": "H", "note": "Its own record lists a doubt.", "r²SCAN+rVV10": 3.07, "CCSD(T) on a cluster": 3.06, "HSE06-D3(BJ)": 3.03, "rev-vdW-DF2": 2.81, "RPBE": 2.52, "ωB97M-V": 3.17}, {"member": "none", "note": "No saddle was found.", "r²SCAN+rVV10": 2.89, "HSE06-D3(BJ)": 2.82, "rev-vdW-DF2": 2.62, "RPBE": 2.27}], "agreement": {"margin": 0.03, "all methods but CCSD(T) on a cluster and RPBE": {"on_each_member's_sign": {"agree": 2, "disagree": 0}, "on_each_pair's_order": {"agree": 1, "disagree": 0}}, "all methods": {"on_each_member's_sign": {"agree": 2, "disagree": 0}, "on_each_pair's_order": {"agree": 1, "disagree": 0}}, "HSE06-D3(BJ) against r²SCAN+rVV10": {"on_each_member's_sign": {"agree": 2, "disagree": 0}, "on_each_pair's_order": {"agree": 1, "disagree": 0}, "mean_difference": -0.055, "mean_absolute_difference_as_percent_of_the_mean_size": 1.8, "mean_absolute_difference_in_changes_between_members_as_percent_of_their_mean_size": 16.7}, "rev-vdW-DF2 against r²SCAN+rVV10": {"on_each_member's_sign": {"agree": 2, "disagree": 0}, "on_each_pair's_order": {"agree": 1, "disagree": 0}, "mean_difference": -0.265, "mean_absolute_difference_as_percent_of_the_mean_size": 8.9, "mean_absolute_difference_in_changes_between_members_as_percent_of_their_mean_size": 5.6}, "RPBE against r²SCAN+rVV10": {"on_each_member's_sign": {"agree": 2, "disagree": 0}, "on_each_pair's_order": {"agree": 1, "disagree": 0}, "mean_difference": -0.585, "mean_absolute_difference_as_percent_of_the_mean_size": 19.6, "mean_absolute_difference_in_changes_between_members_as_percent_of_their_mean_size": 38.9}}}, {"quantity": "the reaction energy, in eV", "methods_and_checks": [{"for": ["H"], "about": "Plane-wave PAW DFT on slabs in the DFT code, with no zero-point terms. A learned potential proposed the structures, r²SCAN+rVV10 converged them, and any other method is a single point on those. This sort of step missed our check against measurements. Against 6 measured barriers to the desorption of H₂ from Si, Ge and diamond, and of HCl and HBr from Ge, with zero-point terms added and the lowest of our mechanisms for each, r²SCAN+rVV10 was off by 0.33 eV on average (15% of their mean size), and too high in 4. On the same structures the error was 0.34 eV (15%) in HSE06-D3(BJ), 0.43 eV (19%) in rev-vdW-DF2, 0.49 eV (21%) in RPBE. Of 8 differences over 0.3 eV between those cases, r²SCAN+rVV10 had the right sign in 8, and was off by 0.63 eV (39%) on average. Most of the references rest on desorption peaks with an assumed prefactor, and are uncertain by about 15%. The largest misses, on diamond, are each for one mechanism. RPBE has no dispersion term, so can put a state that dispersion binds, as it does a large adsorbed molecule, far too high. The methods' agreement is therefore also counted without it. A value “on a cluster” is a hybrid's on the slab, corrected to the named method on a cluster that is cut from it, and so isn't independent of that hybrid's."}, {"for": ["none"], "about": "Plane-wave PAW DFT on slabs in the DFT code, with no zero-point terms. A learned potential proposed the structures, r²SCAN+rVV10 converged them, and any other method is a single point on those. This sort of step missed our check against measurements. Against 6 measured barriers to the desorption of H₂ from Si, Ge and diamond, and of HCl and HBr from Ge, with zero-point terms added and the lowest of our mechanisms for each, r²SCAN+rVV10 was off by 0.33 eV on average (15% of their mean size), and too high in 4. On the same structures the error was 0.34 eV (15%) in HSE06-D3(BJ), 0.43 eV (19%) in rev-vdW-DF2, 0.49 eV (21%) in RPBE. Of 8 differences over 0.3 eV between those cases, r²SCAN+rVV10 had the right sign in 8, and was off by 0.63 eV (39%) on average. Most of the references rest on desorption peaks with an assumed prefactor, and are uncertain by about 15%. The largest misses, on diamond, are each for one mechanism. RPBE has no dispersion term, so can put a state that dispersion binds, as it does a large adsorbed molecule, far too high. The methods' agreement is therefore also counted without it."}], "members": [{"member": "H", "note": "Its own record lists a doubt.", "r²SCAN+rVV10": 3.07, "CCSD(T) on a cluster": 3.06, "HSE06-D3(BJ)": 3.03, "rev-vdW-DF2": 2.81, "RPBE": 2.48, "ωB97M-V": 3.17}, {"member": "none", "r²SCAN+rVV10": 2.89, "HSE06-D3(BJ)": 2.82, "rev-vdW-DF2": 2.62, "RPBE": 2.27}], "agreement": {"margin": 0.03, "all methods but CCSD(T) on a cluster and RPBE": {"on_each_member's_sign": {"agree": 2, "disagree": 0}, "on_each_pair's_order": {"agree": 1, "disagree": 0}}, "all methods": {"on_each_member's_sign": {"agree": 2, "disagree": 0}, "on_each_pair's_order": {"agree": 1, "disagree": 0}}, "HSE06-D3(BJ) against r²SCAN+rVV10": {"on_each_member's_sign": {"agree": 2, "disagree": 0}, "on_each_pair's_order": {"agree": 1, "disagree": 0}, "mean_difference": -0.055, "mean_absolute_difference_as_percent_of_the_mean_size": 1.8, "mean_absolute_difference_in_changes_between_members_as_percent_of_their_mean_size": 16.7}, "rev-vdW-DF2 against r²SCAN+rVV10": {"on_each_member's_sign": {"agree": 2, "disagree": 0}, "on_each_pair's_order": {"agree": 1, "disagree": 0}, "mean_difference": -0.265, "mean_absolute_difference_as_percent_of_the_mean_size": 8.9, "mean_absolute_difference_in_changes_between_members_as_percent_of_their_mean_size": 5.6}, "RPBE against r²SCAN+rVV10": {"on_each_member's_sign": {"agree": 2, "disagree": 0}, "on_each_pair's_order": {"agree": 1, "disagree": 0}, "mean_difference": -0.605, "mean_absolute_difference_as_percent_of_the_mean_size": 20.3, "mean_absolute_difference_in_changes_between_members_as_percent_of_their_mean_size": 16.7}}}]}